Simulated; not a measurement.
{"formula": "BaPd8As4", "space_group": "I4/m", "property": "electric field gradients and quadrupole couplings", "method": {"name": "r²SCAN", "program": "dft", "known_error": "In our tests on 74 crystals, 83 quadrupole couplings of various elements lay typically 10% from the measured ones, and within 25% four times in five, though small ones can be far off."}, "notes": ["The gradients are for atoms at rest. Vzz is the tensor's principal value of largest size. A coupling is the size of eQVzz/h, for the isotope's tabulated quadrupole moment Q (Stone, IAEA, INDC(NDS)-0833, 2021). A site's number counts its element's sites in the structure's order."], "caution": "Some of these results are doubtful; see the notes after them.", "structure": {"cell": {"a": 10.899, "c": 4.091}, "sites": [["Ba", "2a", 0, 0, 0], ["Pd", "8h", 0.0183, 0.3645, 0], ["Pd", "8h", 0.2405, 0.6592, 0], ["As", "8h", 0.2347, 0.4308, 0]], "relaxed_in": "r²SCAN", "starting_structure": "a calculated one, made by putting other elements into a structure from the Materials Project or the Crystallography Open Database and relaxing it with the learned potential PET-OMat"}, "values": {"sites": {"Ba": {"Vzz_1e21_V_per_m2": 8.11, "asymmetry": 0.0, "isotope": "137Ba", "quadrupole_coupling_size_MHz": 46.3, "highest_NQR_line_MHz": 23.1}, "Pd1": {"Vzz_1e21_V_per_m2": null}, "Pd2": {"Vzz_1e21_V_per_m2": null}, "As": {"Vzz_1e21_V_per_m2": -5.85, "asymmetry": 0.54, "Vzz_axis": "at right angles to c", "isotope": "75As", "quadrupole_coupling_size_MHz": 44.0, "highest_NQR_line_MHz": 23.0}}}, "ground_state": {"method": "r²SCAN", "program": "dft", "energy_above_hull_meV_per_atom": 14, "magnetic_order": "none"}, "notes_on_the_results": {"notes": ["In 10²¹ V/m², Vzz comes out as −3.46 (asymmetry 0.74) at Pd1 and +3.49 (asymmetry 0.74) at Pd2. That isn't given as a value, since it's what is left of large parts that cancel, on which our codes have disagreed.", "By Löwdin's projections, As's p orbital along the axis of Vzz holds 1.22 electrons, and the two across it 1.18 each on average. These counts move charge from anions to cations, so they compare only between sites with like neighbours, and to about 0.03 electron. In our tests an imbalance of under 0.2 electron followed the gradient poorly.", "At Ba, a coarser mesh of k-points may change the gradient by up to a quarter, or by 0.04 × 10²¹ V/m² where it is small."]}, "run_times": {"this_property": ["r²SCAN single point with electric field gradients, 2 runs (13 atoms): 10 s (375 k-points) and 23 s (1,029 k-points) on 16 vCPUs (AMD EPYC).", "r²SCAN single point (13 atoms, 375 k-points): 19 s on 16 vCPUs (AMD EPYC).", "Together these used 14 vCPU-minutes."]}}